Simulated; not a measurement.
{"formula": "Li3TbBi2", "space_group": "P-3m1", "property": "Seebeck coefficient against doping and temperature", "of": {"carriers": "holes"}, "method": {"name": "Boltzmann equation at a constant relaxation time, on HSE06's bands without spin–orbit coupling, as our own script fitted them to its levels and r²SCAN's", "program": "Our DFT code and BoltzTraP2 26.3.1", "known_error": "In our tests on five undoped semimetals at 300 K, it had the wrong sign in two, and missed the measured coefficients by 8 to 79 μV/K, while it gave another, Fe₂VAl, a false gap of about 1 eV. In later tests with our DFT code on ScAs and WSi₂, whose bands overlap by over 1 eV, it had the right signs, and missed their small coefficients by up to 7 μV/K. Our only test on a doped crystal whose bands overlap by over 0.1 eV in r²SCAN was Cu₃SbSe₄, which is really a semiconductor, and there it missed measured coefficients by up to 370 μV/K. Those tests were with spin–orbit coupling."}, "notes": ["BoltzTraP2 interpolated the bands from 319 k-points that symmetry leaves distinct, and misses further points near the edges by about 3 meV.", "Each mass is that of one parabolic band with as many holes and the same conductivity or Seebeck coefficient. Those are of the holes alone, and count the undoped crystal's own among them.", "The values without an axis are for grains of all orientations side by side.", "While one sign of carrier conducts, the coefficient depends on how the relaxation time changes with energy, and not on its length. The second set of values has scattering in proportion to the density of states, which in doped crystals missed measurements by more, nearly always falling short, and sometimes had the wrong sign.", "Doping only moves the Fermi level in the static crystal's bands, which is crude at 10²¹ per cm³. Phonon drag and polarons are left out, and whether the crystal can be so doped or so heated isn't calculated.", "The remaining notes are on the crystal's structure and ground state.", "Tb is calculated as trivalent, with its 4f electrons held in the core, so their moment and levels are left out. Its PAW file is pslibrary's, regenerated with an added f projector that was set by agreement with VASP.", "The ground state's values with spin–orbit coupling are our DFT code's without it, plus the changes that VASP finds in r²SCAN, since our DFT code can't add it with our PAW files that hold 4f electrons in the core."], "caution": "Some of these results are doubtful; see the notes after them.", "values": {"net_doping_per_cm3": [1e+18, 1e+19, 1e+20, 1e+21], "seebeck_coefficient_microvolt_per_K": {"300 K": [30, 108, 41, null], "600 K": [9, 41, 78, null], "900 K": [-1, 16, 93, null]}, "seebeck_coefficient_with_scattering_by_density_of_states_microvolt_per_K": {"300 K": [117, 108, 21, null], "600 K": [104, 103, 42, null], "900 K": [91, 90, 58, null]}, "seebeck_coefficient_by_axis_microvolt_per_K": {"a": {"300 K": [-162, 7, 55, null], "600 K": [-149, -105, 102, null], "900 K": [-134, -112, 92, null]}, "c": {"300 K": [141, 138, 36, null], "600 K": [124, 126, 69, null], "900 K": [116, 117, 94, null]}}, "conductivity_over_relaxation_time_1e18_per_ohm_m_s": {"300 K": [1.4, 2.0, 13, null], "600 K": [4.4, 4.6, 12, null], "900 K": [8.2, 8.3, 13, null]}, "conductivity_over_relaxation_time_by_axis_1e18_per_ohm_m_s": {"a": {"300 K": [0.76, 0.68, 5.1, null], "600 K": [2.7, 2.5, 5.3, null], "900 K": [5.8, 5.6, 6.7, null]}, "c": {"300 K": [2.6, 4.5, 28, null], "600 K": [7.6, 8.7, 27, null], "900 K": [13, 14, 26, null]}}, "undoped_seebeck_coefficient_microvolt_per_K": {"300 K": 16, "600 K": 5, "900 K": -2}, "undoped_seebeck_coefficient_with_scattering_by_density_of_states_microvolt_per_K": {"300 K": 116, "600 K": 104, "900 K": 92}, "undoped_seebeck_coefficient_by_axis_microvolt_per_K": {"a": {"300 K": -176, "600 K": -153, "900 K": -136}, "c": {"300 K": 138, "600 K": 123, "900 K": 116}}, "undoped_conductivity_over_relaxation_time_1e18_per_ohm_m_s": {"300 K": 1.3, "600 K": 4.3, "900 K": 8.2}, "undoped_conductivity_over_relaxation_time_by_axis_1e18_per_ohm_m_s": {"a": {"300 K": 0.78, "600 K": 2.8, "900 K": 5.8}, "c": {"300 K": 2.5, "600 K": 7.5, "900 K": 13}}, "undoped_carriers_of_each_sign_per_cm3": {"300 K": 5.6e+18, "600 K": 2e+19, "900 K": 4.2e+19}, "fermi_level_below_the_valence_band_top_eV": {"300 K": [0.01, 0.04, 0.22, null], "600 K": [0.04, 0.06, 0.21, null], "900 K": [0.07, 0.08, 0.2, null]}, "conductivity_mass_in_electron_masses": {"300 K": [0.18, 0.19, 0.22, null], "600 K": [0.2, 0.2, 0.23, null], "900 K": [0.22, 0.22, 0.24, null]}, "seebeck_mass_in_electron_masses": {"300 K": [0.34, 0.34, 0.3, null], "600 K": [0.32, 0.32, 0.31, null], "900 K": [0.33, 0.33, 0.34, null]}, "highest_power_factor_over_relaxation_time_1e10_W_per_m_K2_s": {"300 K": 3.7, "600 K": 13, "900 K": 26}, "doping_at_that_power_factor_per_cm3": {"300 K": 3e+19, "600 K": 4e+20, "900 K": 5e+20}, "seebeck_coefficient_at_that_power_factor_microvolt_per_K": {"300 K": 94, "600 K": 55, "900 K": 77}, "with_a_coefficient_of_at_least_100_microvolt_per_K": {"highest_power_factor_over_relaxation_time_1e10_W_per_m_K2_s": {"300 K": 3.6}, "doping_at_that_power_factor_per_cm3": {"300 K": 2e+19}, "seebeck_coefficient_at_that_power_factor_microvolt_per_K": {"300 K": 101}}, "gap_of_these_bands_eV": 0.02}, "structure": {"cell": {"a": 4.634, "c": 7.329}, "sites": [["Li", "1a", 0, 0, 0], ["Li", "2d", "1/3", "2/3", 0.1479], ["Tb", "1b", 0, 0, 0.5], ["Bi", "2d", "1/3", "2/3", 0.7472]], "relaxed_in": "r²SCAN", "starting_structure": "a measured one from the Crystallography Open Database"}, "ground_state": {"method": "r²SCAN", "program": "our DFT code", "energy_above_hull_meV_per_atom": 0, "magnetic_order_without_4f_moments": "none"}, "notes_on_the_results": {"notes": ["The bands are r²SCAN's, corrected by a fit to HSE06's own levels at 60 k-points. Near the edges the fit misses a point that is left out of it by about 2 meV, on average.", "The bands have a gap of 0.02 eV, against an overlap of 0.05 eV in r²SCAN. A narrow gap or an overlap can change much with the method, and these results with it. The 4f electrons of Tb are held in the core. That leaves out their moments, which would scatter the carriers, and their levels, which may lie in the gap and trap them.", "Within 0.3 eV of their top, the valence bands have maxima at Γ (one valley).", "These bands leave out spin–orbit coupling, which our DFT code can't give with the PAW files that we made to hold 4f in the core. It would change the coefficient wherever it splits or moves a band's edge. In VASP's r²SCAN, the bands have an overlap of 0.52 eV with it, and a gap or overlap of under 0.05 eV without.", "If the real crystal has a gap, even HSE06 may leave it too narrow or closed, since the structure was relaxed without one, which can move the bonds that set it.", "The undoped crystal's own electrons and holes change the coefficient by 10 μV/K or more up to 10¹⁹ per cm³ at 300 K, up to 10¹⁹ at 600 K and up to 10²⁰ at 900 K, and the second set's often at heavier doping and lower temperature too. Those values, of which some even have their sign reversed, hang on the gap, and on giving electrons and holes the same relaxation time.", "The undoped values hang on the gap, and the coefficient above all on the assumption that electrons and holes have the same relaxation time. At 900 K the two sets disagree even in its sign, so the bands alone don't settle it.", "A null Seebeck coefficient at one doping is where the Fermi level would lie over 0.5 eV beyond the gap, which wasn't calculated.", "The highest power factor is sought among the dopings of 10¹⁷ to 10²¹ per cm³ that give the coefficient the carriers' own sign, and leave the Fermi level within 0.5 eV of the gap. At 600 and 900 K it is still rising at one of those limits. At 300, 600 and 900 K its coefficient is under 100 μV/K in size, so the carriers' own conduction of heat would leave a poor thermoelectric.", "The remaining notes are on the crystal's structure and ground state.", "The ground state's bands, in r²SCAN, touch or overlap only slightly, and that functional can close a real gap."]}, "run_times": {"this_property": ["Our DFT code, r²SCAN single point with band energies, 5 runs (6 atoms, 450 k-points): from 10 s (bands at 12 k-points) to 21 s (bands at 223 k-points) on 4 vCPUs (AMD EPYC), summing to 78 s.", "Gaussian-process model of a hybrid's correction to the bands, 3 runs: 1 to 2 s each on 4 vCPUs (AMD EPYC), summing to 5 s.", "Our DFT code, HSE06 single point with band energies, 2 runs (6 atoms, 75 k-points, light settings): 2.1 min (bands at 28 k-points) and 2.1 min (bands at 20 k-points) on 16 vCPUs (AMD EPYC).", "BoltzTraP2, band interpolation and Boltzmann transport (6 atoms, 6 bands, 319 irreducible k-points): 22 s on 4 vCPUs (AMD EPYC).", "BoltzTraP2, band interpolation and search for valleys (6 atoms, 6 bands, 319 irreducible k-points): 18 s on 4 vCPUs (AMD EPYC).", "Together these used 75 vCPU-minutes."]}}